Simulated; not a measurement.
{"formula": "BiRhSe", "space_group": "P2_13", "property": "point defect", "of": {"defect": "F on Se's site"}, "method": {"name": "HSE06 supercell at one k-point, with the atoms held where r²SCAN left them after a search in PBEsol, and corrected for its size", "program": "VASP 6.6.1, with our DFT code for the band gap and the permittivities, and pydefect 0.10.1 for the correction", "known_error": "Twenty donors' levels were 0.13 eV from measured ones on average, but the eight deeper than 0.1 eV were 0.3 off and the worst 1.2."}, "notes": ["Charges from +1 to −1 were calculated, in a supercell of 48 atoms whose images lie 11.0 Å apart. There, at one k-point, VASP relaxed eight defect structures with PBEsol, and then, with r²SCAN, the best at each charge that the defect held. A relaxation stops, often at its first step in the second functional, once it is predicted to gain under 4 meV more in the first or 8 meV in the second, and that gain is counted. One that runs out of steps may have up to 50 meV left. The size correction (after Kumagai and Oba) uses a static permittivity of 35.", "This method can miss carriers that trap themselves on low-spin Co in its oxides, so it may miss one on Rh here, and a shallow level may in truth be deep.", "A DX centre isn't ruled out, since the search has missed that deep state of charge −1 in other such donors. Only the nearest neighbours are listed, so longer bonds may be left out.", "A shallow level's depth isn't the hybrid's own, since the model takes its mass and permittivity from the study in r²SCAN.", "The remaining notes are on the crystal's structure and ground state.", "The ground state's two gaps alone don't show whether spin–orbit coupling has inverted the bands.", "Without spin–orbit coupling, the gap in r²SCAN of a compound of Pb, Bi or Po can be far wider than the real one, as it is in PbTe and Bi₂Te₃.", "With spin–orbit coupling a gap in r²SCAN is usually too narrow, unless the bands are inverted, so it needn't be nearer the real one than the gap without."], "caution": "Some of these results are doubtful; see the notes after them.", "values": {"host_band_gap_eV": 0.7, "stable_charges": [1, 0], "further_charges_may_be_stable": true, "transition_levels": [{"charges": "+1/0", "above_valence_band_eV": 0.68, "below_conduction_band_eV": 0.02, "kind": "shallow donor"}]}, "structure": {"cell": {"a": 6.34}, "sites": [["Bi", "4a", 0.3709, 0.3709, 0.3709], ["Rh", "4a", 0.0127, 0.0127, 0.0127], ["Se", "4a", 0.6219, 0.6219, 0.6219]], "relaxed_in": "r²SCAN", "starting_structure": "a calculated one from the Materials Project"}, "ground_state": {"method": "r²SCAN", "program": "our DFT code", "energy_above_hull_meV_per_atom": 0, "magnetic_order": "none"}, "notes_on_the_results": {"notes": ["VASP then ran HSE06 on two of the defect's structures and on the perfect cell, with the atoms held. Those are the states that were stable in r²SCAN or might become so, and the hybrid hasn't tested any other charge. The valence-band top is the perfect cell's highest level, moved by r²SCAN's step from its k-point to the true top, and the gap of 0.7 eV is HSE06's by our DFT code. These values leave out spin–orbit coupling, which narrows the ground state's gap by 0.11 eV.", "As the Fermi level rises through the gap, the defect's charge goes from +1 to 0. (+1/0) is shallow: no deeper state of its electron was found, and a hydrogen-like model with a calculated band mass of 2.1 free-electron masses binds it by roughly 0.023 eV. No negative state was found to be stable in the gap.", "Counting from the valence-band top, the study from r²SCAN's energies, in the same gap, has (+1/0) shallow, about 0.023 eV from its own band's edge by a hydrogen-like model.", "At a charge of +1, it has 1 Bi at 2.25 Å and 1 Rh at 2.70 Å, where Se had 3 Rh at 2.56 Å and 1 Bi at 2.76 Å, and lies 0.5 Å off the site.", "In HSE06 some of the charge is in a band at a charge of 0, so that state is left out.", "These further numbers aren't settled. A state at a charge of 0 isn't counted, since some of the charge is in a band. If it is counted, then by HSE06's own states, at +1 and 0, (+1/0) lies 0.17 eV below the conduction-band bottom. The energy of so spread an electron depends on the cell. At its one k-point, the perfect crystal's lowest empty level lies 0.13 eV above the conduction-band bottom, and the electron gains up to 0.13 eV by exchange with itself."]}, "run_times": {"this_property": ["Our DFT code, HSE06 single point with band energies (12 atoms, 54 k-points, bands at 4 k-points): 3.2 min on 16 vCPUs (Intel Xeon).", "Our DFT code, HSE06 single point (12 atoms, 54 k-points): 29 s on 16 vCPUs (Intel Xeon).", "Our DFT code, r²SCAN single point with band energies (12 atoms, 5×5×5 k-mesh, bands at 4 k-points): 16 s on 4 vCPUs (Intel Xeon).", "Our DFT code, r²SCAN DFPT Γ-point phonons, permittivity and Born charges with their ground state (12 atoms, 250 k-points, 360-point k-mesh for the field's response in a reduced basis): 33 min on 16 vCPUs (Intel Xeon).", "pydefect, finite-size charge corrections, 8 runs: 2 to 3 s each on 4 vCPUs (AMD EPYC), summing to 18 s.", "Its runs, timed or not, include those on the perfect crystal, and the semilocal search for the defect's structures."]}}